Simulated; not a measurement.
{"formula": "IrCu3", "space_group": "R-3m", "property": "optical response and colour of a metal", "method": {"name": "r²SCAN", "program": "dft", "known_error": "In our tests on 21 metals, its reflectance near 633 nm missed the measured one by 4 percentage points in the median, but by 19 to 28 in copper, TiN and AuAl₂, and in an earlier test by 38 in VN."}, "notes": ["The spectrum is that of independent particles, without local fields or spin–orbit coupling. The free electrons' damping isn't calculated, but taken as 0.1 eV. The transitions between bands are smeared by 0.1 eV, and their lifetimes, which would smooth peaks and dips, are left out.", "A reflectance is a flat surface's at normal incidence, and the colour is that of its mirror reflection in daylight. They and ε are means over polarisations. The film is free-standing and has that mean ε, and the sunlight is AM1.5G. The sphere is far smaller than the wavelength, and a value for a range is a mean over photon energy.", "r²SCAN puts the filled d bands of Cu too high, so any transitions from them begin too low, in a true metal by some tenths of an eV.", "The lowest plasmon is taken as the first energy at which ε₁ rises through zero with an ε₂ under 2, or under 5 if that zero is sharp."], "values": {"unscreened_plasma_energy_of_free_electrons_eV": 6.71, "least_unscreened_plasma_energy_over_polarisations_eV": 5.8, "polarisation_of_plasmon_and_onset": "across c", "lowest_plasmon_eV": null, "interband_onset_eV": null, "reflectance_percent": {"450 nm": 60, "550 nm": 66, "633 nm": 69, "650 nm": 68}, "permittivity_at_633_nm": {"ε1": -13, "ε2": 22}, "interband_ε2": {"0.5 eV": 80, "0.75 eV": 38, "1 eV": 33, "1.25 eV": 25, "1.5 eV": 22, "2 eV": 20, "3 eV": 12, "5 eV": 6.4}, "plasmonic_quality_−ε1/ε2_at_633_nm": 0.6, "colour_CIELAB": {"L*": 85, "a*": 0, "b*": 5, "C*": 5}, "sunlight_absorbed_by_an_opaque_piece_percent": 29, "daylight_through_a_10_nm_film_percent": 22, "width_of_hyperbolic_range_eV": 0.0, "absorption_of_a_small_sphere_in_water_um2_per_um3": {"400 to 700 nm": 16, "700 to 1350 nm": 4.1}, "mean_interband_ε2_from_800_to_2500_nm": 35}, "structure": {"cell": {"a": 2.623, "c": 25.014}, "sites": [["Ir", "3a", 0, 0, 0], ["Cu", "3b", 0, 0, 0.5], ["Cu", "6c", 0, 0, 0.2469]], "relaxed_in": "r²SCAN", "starting_structure": "a calculated one from the Alexandria database"}, "ground_state": {"method": "r²SCAN", "program": "dft", "energy_above_hull_meV_per_atom": 53, "magnetic_order": "none"}, "notes_on_the_results": {"notes": ["The free electrons' plasma energy is 6.71 eV (7.1 across c and 5.8 along c). The plasmon is given for light polarised across c, where the crystal conducts best. That polarisation's ε₁ first rises through zero at 11.33 eV, but with an ε₂ of 2.4 that is too damped to count as a plasmon. With such a loss a zero counts only if its width is under a fifth of its energy, and this one's width is more than that energy. That polarisation has no plasmon up to 24 eV.", "For light polarised across c, the ε₂ of the transitions between bands is already over 1 at 0.3 eV, the lowest energy that is looked at, so no onset is given.", "At 633 nm, depending on the polarisation, it reflects 67% across c and 73% along c, a contrast of 6 points.", "The absorption of a small sphere of it in water has no strong, clear peak between 0.5 and 5 eV, but rises to 72 μm² per μm³ by 5 eV. The sphere's plasmon needs ε₁ near −3.5 and a small ε₂.", "From 4.78 eV to 5.06 eV, ε₁ is negative for one polarisation and positive for another. But to count as hyperbolic it has to be larger in size than ε₂ in both, and no such range is 0.05 eV wide. Within that stretch it comes nearest at 4.92 eV, where ε is −1.7 + 6.2i across c and 0.61 + 5.9i along c.", "The remaining notes are on the crystal's structure and ground state.", "Another structure of this formula, one from Alexandria in space group Pnma, lies 22 meV per atom below the crystal."]}, "run_times": {"this_property": ["r²SCAN single point with independent-particle optics (4 atoms, 1,352 k-points, 61 bands, k·p interpolation between the k-points): 67 s on 4 vCPUs (Intel Xeon)."]}}